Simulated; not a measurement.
{"material": "amorphous SiO₂/largely crystalline HfO₂ with an oxide layer of 50% Ca and 50% Nb, at 3.6×10¹⁴ cations/cm²", "family": "thinner and thicker dipole layers between amorphous silica and largely crystalline hafnia", "design": {"dopant": "Ca", "codopant": "Nb", "share": 50, "cations": 4}, "added_cations_1e14_per_cm2": {"Ca": 1.81, "Nb": 1.81}, "method": "Learned potentials made this structure. NEP89 quenched the two films, and PET-MAD relaxed them, and then, with every mass set to 25 u, melted the middle of the stack at 5000 K, held it at 3200 K for 4.5 ps, cooled it to 1400 K in 9 ps and then to 100 K, and relaxed it. r²SCAN at 500 eV (PAW, Γ point, dipole correction) then relaxed it for up to 12 steps, towards 0.12 eV/Å. Atoms tagged 0 stayed where the potentials put them, and those tagged 2 moved as one body. The undoped stacks' and crystalline oxides' values were calculated beforehand in the DFT code, with the same PAW files. A threshold shift is the vacuum step of a blank, which is the same stack with a layer of HfO₂, less this stack's. The blank's layer has as many cations as this one. What HSE06 adds to the blank is taken from a blank with eight. No cell was tested for whether bonds still join the silica to the hafnia.", "check_against_measurements": "At this dose the method failed its check. With La, Al and Y, mean shifts from the blank were 0.165 V off, where predicting no shift gives 0.166, though the three came out in the measured order. From the stack with no layer, which wasn't the check's zero, they were 0.05 V off. The measured values were interpolated or scaled from other doses, and the other elements and quantities are unchecked at this one. No measured shift was compared for Ca. No measured shift was compared for Nb.", "limits": "There is no silicon channel, gate metal or fixed charge, and the layer was put at the interface by hand. The potentials have no explicit long-range electrostatics. PET-MAD's energies favour large dipoles more than r²SCAN's do, so it probably exaggerates differences between layers. The slab's free faces can set its gap. The melt's height is fixed by an assumed volume for each oxide, which the added thickness mostly repeats.", "note": "This is one small glass. Its step scatters from glass to glass by 0.6 to 1.2 V, depending on the layer, so only the mean of many is a prediction. A state's shares are as the DFT code divides it among the atoms, and another division would give other shares.", "zero_of_the_shifts": "The blank only adds HfO₂ to HfO₂, which should shift nothing, yet its vacuum step lies 0.21 ± 0.05 V from that of the stack with no layer, for an unknown cause. So the zero of these shifts is unsure by about that much, and those from the blank were mostly more negative than the measured ones.", "threshold_shift_of_all_cells_V": {"mean": -0.224, "standard_error": 0.067, "cells": 128, "mean_from_the_stack_with_no_layer": -0.011}, "r2SCAN": {"vacuum_step_hafnia_less_silica_eV": -2.05, "slab_gap_eV": 3.214, "highest_filled_state_shares": {"O": 0.94, "Si": 0.05, "Hf": 0.0, "Nb": 0.0, "Ca": 0.01}, "lowest_empty_state_shares": {"O": 0.3, "Si": 0.01, "Hf": 0.04, "Nb": 0.65, "Ca": 0.0}, "threshold_shift_V": 0.212, "largest_force_left_eV_per_angstrom": 0.119, "dopants": {"Ca": {"effective_coordination_number": 4.26, "oxygen_bond_angstrom": 2.347, "share_of_its_oxygens_on_Si": 0.75, "share_of_its_oxygens_on_Hf": 0.25}, "Nb": {"effective_coordination_number": 4.5, "oxygen_bond_angstrom": 1.912, "share_of_its_oxygens_on_Si": 0.5, "share_of_its_oxygens_on_Hf": 0.5}}, "Si_O_Si_bridges": 42, "oxygens_on_one_Si": 12, "O_O_bonds": 0}, "structure_from_the_learned_potentials": {"cell_angstrom": [10.5, 10.5, 28.0], "elements": "O Si Si O O Si Si O O Si O O O O O O Si Si O O O O O Si O O O O O Si O O Si Si Si O O O O O Si O Si O O Si O Si O O O O O O Si Si Si O Si O Si O O O O O Si Si Si O O O O O O O Hf O O Hf Hf O Hf O Hf O O Hf O O O Hf O O Hf O Hf O O Hf O O O O Hf O O O Hf Hf O O O Hf O Hf O Hf O O O Hf O Hf O Hf O O O Hf O O Hf O O Hf O Hf O O O Hf O O Nb Ca Ca O O Nb O O O O O", "tags": "01110110100100100000110011110000010110001101001101000110001101001101100012212112121121211212222111121122221221122221211121122112121112212211212211111111111", "positions_angstrom": [[3.617, 1.126, 7.433], [1.882, 0.136, 10.171], [8.58, 9.866, 11.495], [8.722, 0.687, 10.514], [2.63, 7.328, 5.607], [7.185, 5.734, 11.569], [4.49, 1.282, 13.51], [6.095, 4.151, 5.844], [6.986, 6.651, 12.85], [1.507, 3.139, 6.229], [9.418, 0.23, 6.061], [2.218, 8.928, 9.894], [2.141, 4.634, 5.99], [0.182, 6.115, 6.053], [6.111, 2.738, 10.16], [10.441, 2.784, 5.897], [6.279, 2.517, 6.034], [1.749, 6.162, 6.383], [7.219, 9.412, 6.912], [8.988, 1.961, 7.983], [4.562, 10.414, 12.578], [5.842, 1.106, 14.454], [2.459, 2.173, 5.333], [8.832, 9.543, 7.013], [6.888, 4.253, 12.075], [4.762, 8.192, 11.307], [9.329, 8.5, 10.883], [2.023, 6.29, 15.28], [9.32, 8.074, 6.617], [2.61, 7.685, 8.702], [4.846, 8.746, 6.374], [6.202, 2.205, 7.633], [6.778, 5.261, 6.834], [6.364, 6.997, 14.292], [9.443, 6.507, 6.989], [0.62, 0.849, 9.404], [7.337, 1.796, 12.432], [1.699, 2.822, 7.824], [9.465, 6.393, 8.62], [7.808, 2.2, 5.582], [1.012, 7.67, 15.237], [6.082, 6.143, 10.448], [3.26, 8.761, 6.15], [0.72, 6.728, 10.601], [5.09, 1.649, 5.317], [9.194, 1.832, 6.359], [2.976, 1.321, 9.808], [5.544, 9.143, 12.407], [9.324, 9.931, 8.512], [8.662, 5.933, 10.989], [3.969, 6.852, 9.016], [2.619, 8.9, 7.628], [6.53, 4.688, 8.334], [9.147, 10.42, 12.946], [6.27, 2.804, 11.77], [3.077, 2.262, 8.46], [6.088, 8.315, 7.28], [6.265, 6.781, 6.789], [9.703, 6.907, 10.207], [1.554, 0.013, 11.727], [3.602, 1.123, 5.803], [4.842, 2.539, 12.502], [8.343, 5.433, 6.49], [1.749, 6.509, 7.99], [6.997, 9.521, 11.769], [1.061, 8.253, 16.782], [5.746, 3.326, 8.711], [9.533, 0.874, 9.131], [5.21, 7.386, 9.962], [5.972, 8.356, 8.912], [3.092, 10.142, 5.3], [4.138, 3.494, 8.561], [1.406, 4.126, 16.804], [0.248, 7.907, 20.677], [0.296, 9.658, 22.631], [8.946, 8.137, 17.582], [1.662, 9.656, 21.157], [9.051, 0.452, 17.693], [3.983, 9.631, 18.918], [6.911, 2.649, 21.175], [7.829, 6.285, 17.285], [5.5, 0.904, 20.687], [2.841, 2.567, 17.255], [3.728, 8.072, 16.876], [9.503, 4.4, 22.267], [9.478, 2.798, 18.545], [8.355, 9.654, 22.697], [7.919, 2.562, 17.258], [3.885, 0.807, 17.048], [8.022, 4.399, 20.888], [9.393, 4.625, 16.615], [6.911, 6.15, 21.175], [3.098, 9.654, 22.691], [8.357, 6.154, 22.697], [1.662, 2.655, 21.154], [4.141, 2.649, 18.804], [0.125, 7.709, 18.589], [10.231, 6.724, 14.884], [5.044, 6.181, 14.821], [6.914, 9.651, 21.17], [6.641, 6.159, 19.041], [1.187, 9.635, 18.959], [5.541, 2.65, 22.647], [5.495, 4.399, 20.689], [1.661, 6.156, 21.156], [2.777, 7.906, 20.873], [6.604, 0.992, 17.098], [8.025, 7.901, 20.883], [9.501, 7.902, 22.267], [5.367, 4.331, 18.535], [1.398, 6.16, 18.97], [5.497, 7.895, 20.688], [8.356, 2.649, 22.7], [9.503, 0.903, 22.266], [5.542, 6.148, 22.648], [0.165, 1.055, 18.56], [0.245, 4.405, 20.675], [2.662, 9.704, 17.392], [9.404, 6.019, 18.697], [6.879, 4.348, 17.17], [0.298, 2.655, 22.632], [7.629, 9.62, 17.111], [6.682, 2.602, 19.046], [4.244, 4.403, 22.269], [5.54, 9.652, 22.638], [0.184, 4.458, 18.511], [4.25, 6.056, 18.298], [2.779, 0.904, 20.871], [7.529, 6.648, 15.343], [4.244, 7.902, 22.269], [6.41, 7.916, 17.144], [1.378, 8.823, 14.224], [5.282, 0.88, 18.605], [2.775, 4.408, 20.873], [0.297, 6.154, 22.633], [5.119, 7.895, 18.613], [0.25, 0.909, 20.675], [4.245, 0.902, 22.267], [6.583, 9.679, 19.026], [1.508, 2.703, 18.968], [8.028, 0.902, 20.88], [3.773, 6.07, 16.251], [3.098, 2.655, 22.683], [3.098, 6.157, 22.688], [7.706, 0.9, 14.112], [1.101, 0.677, 13.746], [1.398, 8.261, 11.963], [4.1, 4.09, 16.714], [0.307, 3.701, 14.08], [0.301, 4.888, 15.337], [8.436, 2.119, 15.304], [3.116, 1.454, 14.299], [5.728, 8.476, 13.89], [1.395, 0.942, 16.972], [7.841, 9.836, 15.185]]}, "structure_after_r2SCAN": {"cell_angstrom": [10.5, 10.5, 28.0], "elements": "O Si Si O O Si Si O O Si O O O O O O Si Si O O O O O Si O O O O O Si O O Si Si Si O O O O O Si O Si O O Si O Si O O O O O O Si Si Si O Si O Si O O O O O Si Si Si O O O O O O O Hf O O Hf Hf O Hf O Hf O O Hf O O O Hf O O Hf O Hf O O Hf O O O O Hf O O O Hf Hf O O O Hf O Hf O Hf O O O Hf O Hf O Hf O O O Hf O O Hf O O Hf O Hf O O O Hf O O Nb Ca Ca O O Nb O O O O O", "tags": "01110110100100100000110011110000010110001101001101000110001101001101100012212112121121211212222111121122221221122221211121122112121112212211212211111111111", "positions_angstrom": [[3.617, 1.126, 7.433], [1.848, 0.14, 10.222], [8.422, 9.773, 11.359], [8.458, 0.612, 10.404], [2.63, 7.328, 5.607], [7.189, 5.685, 11.5], [4.555, 1.179, 13.571], [6.095, 4.151, 5.844], [7.046, 6.758, 12.67], [1.507, 3.139, 6.229], [9.418, 0.23, 6.061], [2.239, 8.945, 9.871], [2.141, 4.634, 5.99], [0.182, 6.115, 6.053], [6.118, 2.757, 10.171], [10.441, 2.784, 5.897], [6.279, 2.517, 6.034], [1.749, 6.162, 6.383], [7.219, 9.412, 6.912], [8.988, 1.961, 7.983], [4.379, 10.223, 12.801], [5.953, 0.939, 14.376], [2.459, 2.173, 5.333], [8.832, 9.543, 7.013], [6.722, 4.293, 12.136], [4.738, 8.145, 11.331], [8.868, 8.366, 10.681], [2.192, 5.877, 14.851], [9.32, 8.074, 6.617], [2.61, 7.685, 8.702], [4.846, 8.746, 6.374], [6.202, 2.205, 7.633], [6.778, 5.261, 6.834], [6.456, 6.786, 14.175], [9.443, 6.507, 6.989], [0.501, 0.847, 9.608], [7.429, 1.866, 12.433], [1.699, 2.822, 7.824], [9.465, 6.393, 8.62], [7.808, 2.2, 5.582], [1.161, 7.233, 14.908], [6.085, 6.124, 10.391], [3.26, 8.761, 6.15], [0.609, 6.931, 10.722], [5.09, 1.649, 5.317], [9.194, 1.832, 6.359], [2.92, 1.321, 9.8], [5.461, 9.031, 12.541], [9.324, 9.931, 8.512], [8.677, 5.738, 10.922], [3.969, 6.852, 9.016], [2.619, 8.9, 7.628], [6.53, 4.688, 8.334], [9.211, 10.297, 12.711], [6.28, 2.785, 11.784], [3.077, 2.262, 8.46], [6.088, 8.315, 7.28], [6.265, 6.781, 6.789], [9.612, 6.89, 10.211], [1.675, -0.05, 11.797], [3.602, 1.123, 5.803], [4.86, 2.356, 12.478], [8.343, 5.433, 6.49], [1.749, 6.509, 7.99], [6.878, 9.649, 11.996], [1.129, 7.638, 16.499], [5.746, 3.326, 8.711], [9.452, 0.87, 9.15], [5.22, 7.376, 9.948], [5.972, 8.356, 8.912], [3.092, 10.142, 5.3], [4.138, 3.494, 8.561], [1.668, 3.739, 16.377], [0.345, 7.417, 20.336], [0.394, 9.168, 22.291], [9.035, 7.665, 17.308], [1.76, 9.166, 20.816], [9.117, 0.0, 17.467], [4.045, 9.107, 18.586], [7.008, 2.16, 20.835], [7.98, 5.799, 16.992], [5.597, 0.414, 20.346], [3.057, 2.037, 16.61], [3.805, 7.521, 16.584], [9.6, 3.91, 21.927], [9.641, 2.365, 18.151], [8.452, 9.164, 22.356], [8.02, 1.992, 17.04], [3.984, 0.194, 16.672], [8.12, 3.909, 20.548], [9.686, 4.383, 16.257], [7.008, 5.66, 20.834], [3.195, 9.164, 22.351], [8.454, 5.664, 22.356], [1.759, 2.165, 20.814], [4.261, 2.13, 18.302], [0.202, 7.199, 18.29], [10.439, 6.309, 14.353], [5.212, 5.807, 14.592], [7.012, 9.162, 20.83], [6.746, 5.694, 18.701], [1.288, 9.168, 18.602], [5.638, 2.16, 22.307], [5.593, 3.909, 20.348], [1.758, 5.666, 20.816], [2.874, 7.417, 20.532], [6.668, 0.471, 16.828], [8.123, 7.412, 20.543], [9.598, 7.412, 21.926], [5.502, 3.806, 18.16], [1.532, 5.677, 18.646], [5.594, 7.405, 20.348], [8.453, 2.159, 22.36], [9.6, 0.413, 21.925], [5.639, 5.658, 22.307], [0.324, 0.606, 18.195], [0.343, 3.915, 20.335], [2.735, 9.153, 17.025], [9.528, 5.513, 18.426], [7.102, 3.846, 16.876], [0.396, 2.166, 22.292], [7.728, 9.138, 16.807], [6.777, 2.106, 18.748], [4.341, 3.914, 21.929], [5.638, 9.162, 22.298], [0.396, 3.99, 18.117], [4.363, 5.513, 17.962], [2.877, 0.414, 20.53], [7.713, 6.304, 15.067], [4.342, 7.413, 21.929], [6.491, 7.452, 16.803], [1.62, 8.558, 14.169], [5.311, 0.34, 18.282], [2.873, 3.918, 20.532], [0.394, 5.664, 22.293], [5.21, 7.38, 18.275], [0.348, 0.42, 20.334], [4.343, 0.412, 21.927], [6.664, 9.163, 18.71], [1.627, 2.227, 18.585], [8.125, 0.412, 20.54], [3.869, 5.536, 15.93], [3.196, 2.165, 22.343], [3.196, 5.667, 22.348], [7.802, 0.638, 13.902], [1.046, 0.682, 13.755], [1.941, 8.164, 11.948], [4.373, 3.594, 16.298], [0.501, 3.123, 13.801], [0.504, 4.483, 14.913], [8.698, 1.701, 15.124], [3.254, 1.55, 14.492], [5.649, 8.243, 13.955], [1.457, 0.453, 16.526], [7.923, 9.501, 14.896]]}, "run_times": ["melt and quench of 2 cells with the learned potential PET-MAD, 64 runs (155 atoms): 2,238 to 5,243 s each on 4 vCPUs (AMD EPYC, Intel Xeon).", "r²SCAN relaxation, 128 runs (155 atoms): 98 to 640 s each on 16 vCPUs (AMD EPYC, Intel Xeon).", "HSE06 single point, 4 runs (155 atoms): 400 to 647 s each on 16 vCPUs (AMD EPYC)."]}